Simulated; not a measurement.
{"formula": "Sr3GaN3", "space_group": "P6_3/m", "property": "lattice thermal conductivity", "of": {"temperature_K": 600}, "method": {"name": "the phonons' Boltzmann equation with three-phonon, four-phonon and isotope scattering, and wave-like tunnelling between branches, on forces from r²SCAN", "program": "The DFT code, phono3py 4.13 and FourPhonon 1.3, with our own scripts for the force constants", "known_error": "In our test of r²SCAN near 300 K on 7 crystals with such strongly damped phonons, it was typically a factor of 1.4 from the measured value, and mostly too low."}, "notes": ["The conductivity is a mean over directions, for the perfect lattice as it is at 0 K, whether or not that survives to this temperature.", "The force constants were fitted to the forces in 86 randomly displaced supercells, with Born charges found by perturbation theory with r²SCAN.", "The strongest bonds set the cubic forces' share, which says little of a loosely held atom.", "The carriers' medians are weighted by the heat that each mode carries, and that of the free path needn't be the product of the other two. These medians follow whichever modes still carry the heat, so more scattering can raise them.", "Branches are counted from the lowest at each wavevector.", "The phonons' mesh has 539 wavevectors, and a listed mode's share of the heat is that of all its equivalent wavevectors together. The modes nearest Γ also stand for the longer waves that the mesh misses, so their shares, and those of the lowest frequencies, depend on the mesh.", "Tunnelling between branches is in the conductivity, and is left out of the shares of the heat and of the medians.", "The grains' walls are taken to scatter every phonon. The values by axis within one grain have the bulk crystal's tunnelling.", "Wavevectors q are in the reciprocal axes of the conventional cell."], "caution": "Some of these results are doubtful; see the notes after them.", "structure": {"cell": {"a": 7.57, "c": 5.408}, "sites": [["Sr", "6h", 0.358, 0.0719, 0.25], ["Ga", "2c", "1/3", "2/3", 0.25], ["N", "6h", 0.0956, 0.693, 0.25]], "relaxed_in": "r²SCAN", "starting_structure": "a measured one from the Crystallography Open Database"}, "values": {"conductivity_W_per_m_K": 2.6, "conductivity_by_axis_W_per_m_K": {"a": 2.3, "b": 2.3, "c": 3.3}, "isotopically_pure_conductivity_W_per_m_K": 2.6, "conductivity_in_100_nm_grains_W_per_m_K": 1.9, "conductivity_by_axis_within_one_100_nm_grain_W_per_m_K": {"a": 1.7, "b": 1.7, "c": 2.4}, "frequency_below_which_heat_is_carried_in_100_nm_grains_cm-1": {"50%": 66, "90%": 143}, "percent_of_heat_by_the_lowest_three_branches_in_100_nm_grains": 72, "lattice_thermal_diffusivity_mm2_per_s": 1.3, "isochoric_heat_capacity_MJ_per_m3_K": 2.07, "heat_carriers": {"median_free_path_nm": 22, "median_speed_km_per_s": 2.8, "median_lifetime_ps": 6.9, "percent_of_heat_capacity_that_carries_half_the_heat": 0.76}, "frequency_below_which_heat_is_carried_cm-1": {"50%": 54, "90%": 125}, "percent_of_heat_by_frequency_cm-1": {"0 to 20": 8, "20 to 40": 28, "40 to 60": 20, "60 to 80": 18, "80 to 100": 12, "100 to 120": 4, "120 to 140": 3, "140 to 160": 2, "160 to 180": 1, "over 180": 5}, "percent_of_heat_by_branch": {"1": 31, "2": 26, "3": 23, "4": 3, "5": 2, "6": 1, "7 to 42": 13}, "modes_that_carry_the_most_heat": [{"branch": 1, "at": "q = (1/7, 0, 0)", "equivalent_wavevectors": 6, "frequency_cm-1": 21, "speed_km_per_s": 2.9, "lifetime_ps": 78, "percent_of_heat": 9.3}, {"branch": 3, "at": "q = (1/7, 0, 1/11)", "equivalent_wavevectors": 12, "frequency_cm-1": 46, "speed_km_per_s": 4.9, "lifetime_ps": 10, "percent_of_heat": 5.8}, {"branch": 1, "at": "q = (0, 0, 1/11)", "equivalent_wavevectors": 2, "frequency_cm-1": 16, "speed_km_per_s": 2.9, "lifetime_ps": 130, "percent_of_heat": 3.9}, {"branch": 2, "at": "q = (0, 0, 1/11)", "equivalent_wavevectors": 2, "frequency_cm-1": 16, "speed_km_per_s": 2.9, "lifetime_ps": 130, "percent_of_heat": 3.9}, {"branch": 2, "at": "q = (1/7, 0, 0)", "equivalent_wavevectors": 6, "frequency_cm-1": 22, "speed_km_per_s": 2.9, "lifetime_ps": 24, "percent_of_heat": 2.9}, {"branch": 3, "at": "q = (1/7, 0, 0)", "equivalent_wavevectors": 6, "frequency_cm-1": 37, "speed_km_per_s": 4.8, "lifetime_ps": 7.4, "percent_of_heat": 2.5}, {"branch": 3, "at": "q = (1/7, 0, 2/11)", "equivalent_wavevectors": 12, "frequency_cm-1": 68, "speed_km_per_s": 4.7, "lifetime_ps": 5.8, "percent_of_heat": 2.4}, {"branch": 1, "at": "q = (1/7, 0, 1/11)", "equivalent_wavevectors": 12, "frequency_cm-1": 27, "speed_km_per_s": 2.8, "lifetime_ps": 12, "percent_of_heat": 2.2}], "heat_capacity_weighted_anharmonic_linewidth_percent_of_frequency": 5.1, "cubic_forces_at_classical_thermal_displacements_percent_of_harmonic": 26, "four_phonon_percent_of_heat_carrying_phonons_scattering": 9, "tunnelling_percent_of_conductivity": 12}, "ground_state": {"method": "r²SCAN", "program": "dft", "energy_above_hull_meV_per_atom": 0, "magnetic_order": "none"}, "notes_on_the_results": {"notes": ["The conductivity would be 10% higher without four-phonon scattering, and unchanged in the relaxation-time approximation.", "Our own correction for the longest sound waves, which phono3py's mesh samples poorly, gives 13% of the conductivity.", "Tunnelling isn't calculated again for the mean values without four-phonon scattering, with one isotope of each element and in grains, but is held at 0.31 W/(m K).", "By the fitted force constants, the lowest optical mode at Γ is 104 cm⁻¹, moving the atoms mostly perpendicular to c, with 97% of its kinetic energy on Sr; and the lowest mode of the waves that double the cell, at M, is 56 cm⁻¹, moving the atoms mostly perpendicular to c, with 77% of its kinetic energy on Sr and 14% on Ga.", "At 600 K its phonons are strongly damped. Heat then also shifts their frequencies, which is left out, and can change the value by a third or more.", "A separate calculation of its harmonic spectrum, by frozen waves, found no imaginary mode at its own wavevectors.", "The remaining notes are on the crystal's structure and ground state.", "At its size, the gap in r²SCAN is typically 20 to 40% too narrow, by our tests, and can be under half the real one."]}, "run_times": {"this_property": ["Drawing of randomly displaced supercells: 2 s on 4 vCPUs (AMD EPYC).", "r²SCAN single point, 88 runs: from 8 s (70 atoms, 4 k-points) to 31 s (70 atoms, 12 k-points) on 16 vCPUs, summing to 23 min.", "r²SCAN single point, 2 runs (42 atoms, 2×2×2 k-mesh): 28 to 35 s each on 4 vCPUs (AMD EPYC).", "r²SCAN DFPT permittivity and Born charges with their ground state (14 atoms, 96 k-points, further k-points of its own for the field's response): 57 s on 4 vCPUs (AMD EPYC 9R45).", "phono3py and FourPhonon, phonon Boltzmann transport with three-phonon scattering and randomly sampled four-phonon processes, after a fit of force constants to given forces (14 atoms, 539 three-phonon q-points): 3.0 min on 16 vCPUs (AMD EPYC).", "Together these used 7.2 vCPU-hours."]}}